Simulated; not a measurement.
{"formula": "KScSnBr6", "space_group": "P-31c", "property": "electric field gradients and quadrupole couplings", "method": {"name": "r²SCAN+rVV10", "program": "dft", "known_error": "In our tests on 74 crystals, 83 quadrupole couplings of various elements lay typically 10% from the measured ones, and within 25% four times in five, though small ones can be far off."}, "notes": ["The gradients are for atoms at rest. Vzz is the tensor's principal value of largest size. A coupling is the size of eQVzz/h, for the isotope's tabulated quadrupole moment Q (Stone, IAEA, INDC(NDS)-0833, 2021).", "Spin–orbit coupling is left out, which can move the gradients at and beside Sn. In our tests it moved some heavy elements' by next to nothing, and Bi's in Bi₂Se₃ by over half.", "The remaining notes are on the crystal's structure and ground state.", "The gap of a halide in r²SCAN+rVV10 is typically 25 to 35% too narrow, by our tests."], "structure": {"cell": {"a": 7.326, "c": 13.312}, "sites": [["K", "2b", 0, 0, 0], ["Sc", "2c", "1/3", "2/3", 0.25], ["Sn", "2d", "2/3", "1/3", 0.25], ["Br", "12i", 0.0313, 0.3818, 0.1331]], "relaxed_in": "r²SCAN+rVV10", "starting_structure": "a calculated one from the Alexandria database"}, "values": {"sites": {"K": {"Vzz_1e21_V_per_m2": 0.009, "asymmetry": 0.0, "isotope": "39K", "quadrupole_coupling_size_MHz": 0.013, "highest_NQR_line_MHz": 0.007}, "Sc": {"Vzz_1e21_V_per_m2": -0.159, "asymmetry": 0.0, "isotope": "45Sc", "quadrupole_coupling_size_MHz": 0.844, "highest_NQR_line_MHz": 0.181}, "Sn": {"Vzz_1e21_V_per_m2": 1.4, "asymmetry": 0.0}, "Br": {"Vzz_1e21_V_per_m2": -13.5, "asymmetry": 0.36, "Vzz_axis": "at 88° to its shortest bond (to Sc)", "isotope": "79Br", "quadrupole_coupling_size_MHz": 101, "highest_NQR_line_MHz": 51.4}}}, "ground_state": {"method": "r²SCAN+rVV10", "program": "dft", "energy_above_hull_meV_per_atom": 29, "magnetic_order": "none"}, "notes_on_the_results": {"notes": ["By Löwdin's projections, Br's p orbital along the axis of Vzz holds 1.91 electrons, and the two across it 1.78 each on average. These counts move charge from anions to cations, so they compare only between sites with like neighbours, and to about 0.03 electron. In our tests an imbalance of under 0.2 electron followed the gradient poorly."]}, "run_times": {"this_property": ["r²SCAN+rVV10 single point with electric field gradients (18 atoms, 75 k-points): 10 s on 16 vCPUs (Intel Xeon).", "r²SCAN+rVV10 single point (18 atoms, 75 k-points): 8 s on 16 vCPUs (AMD EPYC).", "Together these used 4.8 vCPU-minutes."]}}